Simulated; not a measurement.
{"formula": "C30H32N2", "space_group": "P-1", "property": "effective masses", "method": {"name": "r²SCAN+rVV10 without spin–orbit coupling or phonons, as the bare bands' conductivity masses, averaged over each edge's carriers at 300 K", "program": "The DFT code and BoltzTraP2 26.3.1"}, "notes": ["A carrier's mass is the harmonic mean over directions.", "The distance to the next band is the least at one k-point, among the states within 0.1 eV of the edge.", "A density-of-states mass gives the effective density of states at 300 K, and can lie under the conductivity mass where a band isn't parabolic.", "Values are capped at 50 mₑ. A heavier mass is only rough, and the interpolation's noise can make it far too light.", "Coordinates of k are in the reciprocal axes of the conventional cell.", "The remaining notes are on the crystal's structure and ground state.", "In a crystal of molecules, the gap in r²SCAN+rVV10 was typically 35 to 45% narrower than by G₀W₀ in our tests."], "structure": {"cell": {"a": 5.576, "b": 9.653, "c": 10.861, "alpha": 100.24, "beta": 100.88, "gamma": 90.48}, "sites": [["C", "2i", 0.0457, 0.3622, 0.2964], ["C", "2i", 0.0523, 0.4664, 0.2235], ["C", "2i", 0.1222, 0.4313, 0.7783], ["C", "2i", 0.1314, 0.997, 0.5349], ["C", "2i", 0.1353, 0.6412, 0.6311], ["C", "2i", 0.138, 0.7505, 0.5485], ["C", "2i", 0.2563, 0.062, 0.8917], ["C", "2i", 0.2894, 0.172, 0.9956], ["C", "2i", 0.3053, 0.4351, 0.7077], ["C", "2i", 0.3113, 0.5397, 0.6353], ["C", "2i", 0.3446, 0.7491, 0.063], ["C", "2i", 0.4002, 0.9171, 0.7057], ["C", "2i", 0.4234, 0.0445, 0.8098], ["C", "2i", 0.3778, 0.8596, 0.167], ["C", "2i", 0.4897, 0.2667, 0.0188], ["H", "2i", -0.0321, 0.7383, 0.4783], ["H", "2i", 0.1183, 0.3496, 0.8347], ["H", "2i", 0.1022, -0.013, 0.874], ["H", "2i", 0.1818, 0.2823, 0.298], ["H", "2i", 0.1592, 0.1836, 0.059], ["H", "2i", 0.1946, 0.4683, 0.168], ["H", "2i", 0.1938, 0.0997, 0.5934], ["H", "2i", 0.2509, 0.9739, 0.464], ["H", "2i", 0.1889, 0.6753, 0.0449], ["H", "2i", 0.2874, 0.73, 0.494], ["H", "2i", 0.246, 0.8729, 0.2298], ["H", "2i", 0.4442, 0.3572, 0.7103], ["H", "2i", 0.4567, 0.5441, 0.5824], ["H", "2i", 0.4289, 0.8246, 0.7513], ["H", "2i", 0.5184, 0.3524, 0.1002], ["H", "2i", 0.4522, 0.0788, 0.3488], ["N", "2i", 0.1606, 0.8948, 0.6206]], "relaxed_in": "r²SCAN+rVV10", "starting_structure": "a measured one from the Crystallography Open Database"}, "values": {"electron_mass_mₑ": 4.1, "electron_masses_by_direction_mₑ": {"at 2° from the normal to the bc plane": 2.1, "at 6° from c": 5.4, "at 6° from the normal to the ac plane": 13}, "electron_density_of_states_mass_mₑ": 4.8, "effective_density_of_conduction_states_at_300_K_per_cm3": 2.6e+20, "conduction_bottom_at": "near k = (0.03, 0.41, 0.36)", "distance_to_the_next_conduction_band_eV": 0.01, "hole_mass_mₑ": 9.7, "hole_masses_by_direction_mₑ": {"at 14° from a": 4.4, "at 14° from b": 15, "at 3° from the normal to the ab plane": "over 50"}, "hole_density_of_states_mass_mₑ": 6.6, "effective_density_of_valence_states_at_300_K_per_cm3": 4.3e+20, "valence_top_at": "zone-boundary point k = (0.5, −0.5, 0)", "distance_to_the_next_valence_band_eV": 0.19}, "ground_state": {"method": "r²SCAN+rVV10", "program": "dft", "energy_above_hull_meV_per_atom": 152, "magnetic_order": "none"}, "notes_on_the_results": {"notes": ["Holes, whose edge lies at the zone-boundary point k = (0.5, −0.5, 0): 4.39 mₑ at 14° from a, 15.1 at 14° from b and 65 at 3° from the normal to the ab plane, with a harmonic mean of 9.69. Their density-of-states mass, with all bands and valleys, is 6.60 mₑ. At the edge's own wavevector, the next band lies 0.30 eV lower. Among the states within 0.1 eV of the edge, that vertical distance falls to about 0.19 eV.", "The remaining notes are on the crystal's structure and ground state.", "Its volume ends 8% smaller than in the measured structure from which it began. The calculation leaves out thermal and zero-point expansion."], "on_the_method": {"known_error": "We have no test on crystals of molecules or on bands as narrow as its electrons' and holes', whose masses depend strongly on the functional, and whose real carriers often hop as small polarons."}}, "run_times": {"this_property": ["r²SCAN+rVV10 single point with band energies, 6 runs (64 atoms, 16 k-points): from 11 s (bands at 1 k-point) to 64 s (bands at 287 k-points) on 16 vCPUs, summing to 3.8 min.", "BoltzTraP2, band interpolation and Boltzmann transport (64 atoms, 7 bands, 440 irreducible k-points): 6 s on 4 vCPUs (AMD EPYC).", "Together these used 61 vCPU-minutes."]}}